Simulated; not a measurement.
{"formula": "Sr4SiAs4", "space_group": "P4_2/nmc", "property": "Bader charges", "method": {"name": "r²SCAN+rVV10, with Bader's analysis of the density", "program": "our DFT code", "known_error": "In our tests on over 100 crystals, our DFT code's and VASP's mean charges of an element differed by 0.01 e in the median, and by about 0.3 e at most, in perchlorates, where our DFT code's match a calculation with all the electrons."}, "notes": ["A Bader charge is not an oxidation state: in a salt it's usually smaller, and in an alloy it also counts how the atoms share the space.", "Our own script averages the atoms' charges, and gives any maximum of the density on a bond between two like atoms of a non-metal or metalloid to those atoms."], "caution": "The crystal's structure or ground state is in some doubt; see the notes after the results.", "structure": {"origin_choice": 2, "cell": {"a": 8.884, "c": 6.505}, "sites": [["Sr", "8g", 0.25, 0.0184, 0.5661], ["Si", "2a", 0.75, 0.25, 0.75], ["As", "8g", 0.25, 0.5248, 0.0487]], "relaxed_in": "r²SCAN+rVV10", "starting_structure": "a calculated one from the Alexandria database"}, "values": {"mean_charges_e": {"Sr": 1.43, "Si": 0.87, "As": -1.64}, "mean_basin_volumes_Å3": {"Sr": 20.5, "Si": 13.3, "As": 40.4}}, "ground_state": {"method": "r²SCAN+rVV10", "program": "our DFT code", "energy_above_hull_meV_per_atom": 31, "magnetic_order": "none"}, "notes_on_the_results": {"notes": ["The remaining notes are on the crystal's structure and ground state.", "The crystal lies 31 meV per atom above another structure of this formula, one from the Materials Project in space group P-43n.", "At its size, the gap in r²SCAN+rVV10 is typically 20 to 40% too narrow, by our tests, and can be under half the real one."]}, "run_times": {"this_property": ["Our DFT code, r²SCAN+rVV10 single point with Bader charges (18 atoms, 72 k-points): 39 s on 4 vCPUs (AMD EPYC)."]}}